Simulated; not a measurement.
{"material": "amorphous B₆₅Ca₃₅ oxide", "family": "silicate glasses and oxynitrides", "design": {"base": "B", "second": "Ca", "second_percent": 35, "third": null, "third_percent": 0, "fourth": null, "fourth_percent": 0, "nitrogen": 0}, "nominal_atomic_percent": {"B": 27.96, "Ca": 15.05, "O": 56.99}, "method": "One cell of this glass, which learned potentials quenched from the melt and DFT then relaxed. One cell's values scatter about the glass's. Springs kept the hot anions from pairing. So fast a quench leaves more disorder than a real glass has, and the composition may really crystallise or unmix. VASP then calculated the cells in r²SCAN+rVV10 at one k-point, without spin. A cell counts as relaxed if no force is over 0.15 eV/Å. A learned potential proposes how the ions follow a strain or a field, and directions in which it slides are pinned. That can leave one cell's modulus a fifth too high. The moduli are Voigt's averages, an upper bound. Neighbours are counted within 1.32 times the cation's usual distance to its three nearest anions, and their means are over the cations. The mean bond length averages each kind of bond's median. The formation energy is from the elements' crystals and molecules, whose runs had their own cutoff and k-meshes, with no correction. The electrons' responses are plain r²SCAN's. The spectrum is of independent electrons on a finer mesh, with the empty bands raised by HSE06's shift. Tauc's line is fitted where α is 30,000 to 200,000 per cm, and no gap is given where it ends well below the cells' lowest transitions. The index is at 633 nm, from ε∞ in a finite field, with that spectrum's dispersion.", "check_against_measurements": {"summary": "Against measurements on dense films and bulk glasses of oxides and oxynitrides, this method's mean error, and its root-mean-square error in a change, were: density 1% low and 5% (45 cases); Young's modulus 18% low and 21% (29 cases); index 1% high and 3% (34 cases); dielectric constant κ 3% low and 37% (76 cases); Tauc gap 13% low and 23% (31 cases, and 1 with no value). Over amorphous materials of all sorts, they were 1% high and 2% for 50 bond lengths, and 1% high and 13% for 53 coordination numbers. No formation energy or thermal conductivity was compared.", "properties": {"density": {"bar": "met", "least_change_taken_as_resolved": "12%"}, "Young's modulus": {"bar": "missed, with an error in a change of 21% (23% among films), against a bar of 11% and 64% for predicting no change", "least_change_taken_as_resolved": "26%"}, "refractive index": {"bar": "missed, with an error in a change of 4.1% among films, against a bar of 3.5% and 19% for predicting no change", "least_change_taken_as_resolved": "7%"}, "dielectric constant κ": {"bar": "missed, with an error in a change of 37% (45% among films), against a bar of 15% and 90% for predicting no change", "least_change_taken_as_resolved": "57%"}, "Tauc gap": {"bar": "missed, with an error in a change of 23%, against a bar of 9% and 39% for predicting no change", "least_change_taken_as_resolved": "26%"}, "mean bond length": {"bar": "missed, with an error in a change of 2.7% among films, against a bar of 2% and 22% for predicting no change", "least_change_taken_as_resolved": "4%"}, "mean coordination number": {"bar": "missed, with an error in a change of 13% (15% among films), against a bar of 10% and 69% for predicting no change", "least_change_taken_as_resolved": "17%"}}}, "atoms_in_the_cell": {"B": 28, "Ca": 15, "O": 57}, "density_g_per_cm3": 2.596, "youngs_modulus_gpa": 55.806, "mean_coordination": 4.279, "mean_bond_length_angstrom": 1.922, "formation_energy_ev_per_atom": -2.878, "bulk_modulus_gpa": 55.73, "shear_modulus_gpa": 20.931, "failures": [], "structure_from_the_learned_potential": {"cubic_cell_side_angstrom": 10.63, "positions_angstrom": {"B": [[8.546, 1.188, 6.011], [9.169, 5.443, 4.654], [6.539, 1.234, 9.779], [3.482, 1.538, 4.445], [0.997, 8.752, 4.834], [6.89, 2.987, 2.246], [4.941, 4.544, 1.092], [10.606, 4.916, 7.475], [7.935, 3.517, 5.568], [7.0, 10.511, 0.996], [4.049, 1.81, 9.276], [9.8, 9.61, 1.828], [1.375, 6.883, 6.292], [3.459, 6.239, 5.339], [0.262, 5.025, 2.878], [0.351, 4.646, 0.583], [0.962, 8.811, 0.265], [6.867, 1.327, 4.342], [6.295, 4.487, 9.638], [2.879, 0.036, 6.422], [6.497, 8.474, 10.436], [0.75, 0.541, 5.549], [8.283, 4.422, 0.878], [7.087, 6.609, 1.311], [5.224, 8.092, 1.908], [7.688, 9.386, 3.122], [10.587, 0.978, 0.66], [6.921, 8.409, 8.023]], "Ca": [[9.287, 6.888, 9.724], [1.529, 2.395, 8.9], [5.153, 9.247, 5.195], [2.463, 10.114, 2.479], [5.447, 2.439, 6.926], [2.598, 6.785, 2.466], [1.512, 3.683, 5.376], [9.882, 2.073, 3.172], [9.162, 10.277, 9.05], [6.603, 5.958, 6.618], [4.814, 4.295, 3.974], [3.895, 9.628, 9.499], [8.742, 8.565, 5.864], [2.529, 2.865, 1.488], [8.894, 3.225, 8.768]], "O": [[5.822, 3.769, 1.857], [3.245, 0.247, 5.048], [8.258, 1.132, 4.596], [6.67, 3.932, 5.474], [6.444, 1.04, 0.535], [1.317, 4.041, 10.552], [10.178, 5.79, 3.756], [6.472, 8.272, 6.767], [5.345, 1.234, 9.058], [7.449, 9.569, 0.078], [5.304, 8.651, 0.638], [6.955, 10.261, 2.332], [8.245, 2.487, 6.503], [2.773, 5.475, 4.423], [7.487, 4.238, 10.299], [9.546, 5.422, 8.109], [6.124, 7.04, 2.195], [7.673, 1.385, 9.134], [3.648, 2.654, 5.228], [7.94, 5.606, 1.626], [0.88, 5.674, 6.69], [7.192, 7.207, 0.076], [4.801, 6.228, 5.352], [3.26, 1.335, 10.273], [9.5, 0.205, 1.254], [0.111, 8.622, 9.869], [0.558, 7.922, 5.898], [0.396, 10.016, 4.835], [8.996, 4.032, 4.83], [7.211, 8.966, 4.266], [0.893, 1.3, 1.575], [8.966, 0.185, 6.743], [0.378, 9.027, 1.57], [1.559, 0.411, 6.714], [8.966, 8.998, 2.699], [3.398, 1.556, 3.103], [0.743, 3.793, 3.11], [10.489, 1.307, 9.991], [0.585, 5.616, 1.627], [3.834, 4.905, 1.765], [1.816, 8.377, 3.885], [3.727, 10.103, 7.255], [9.647, 4.421, 0.29], [8.268, 8.299, 8.26], [3.655, 2.654, 8.312], [0.286, 3.588, 7.48], [2.735, 7.033, 6.246], [8.489, 6.321, 5.359], [6.303, 4.379, 8.304], [4.275, 8.449, 2.775], [5.164, 4.801, 10.398], [0.425, 1.722, 5.058], [6.557, 2.166, 3.277], [6.014, 8.549, 9.071], [2.315, 8.811, 0.325], [8.158, 3.232, 1.795], [5.973, 0.884, 5.21]]}}, "structure_relaxed_by_dft": {"cubic_cell_side_angstrom": 10.511, "positions_angstrom": {"B": [[8.392, 1.191, 5.924], [9.084, 5.379, 4.554], [6.666, 1.31, 9.75], [3.426, 1.612, 4.509], [0.83, 8.816, 4.589], [6.697, 2.882, 2.172], [4.83, 4.574, 1.006], [0.085, 5.044, 7.457], [7.783, 3.491, 5.422], [6.962, 10.424, 1.085], [4.152, 1.755, 9.281], [9.602, 9.202, 1.723], [1.375, 6.997, 6.114], [3.401, 6.282, 5.132], [0.249, 4.911, 2.754], [0.346, 4.442, 0.491], [0.943, 8.544, 0.058], [6.67, 1.283, 4.279], [6.222, 4.506, 9.499], [2.757, 0.067, 6.389], [6.426, 8.387, 10.43], [0.607, 0.637, 5.53], [8.195, 4.261, 0.875], [7.078, 6.491, 1.373], [5.201, 7.93, 2.041], [7.583, 9.209, 3.183], [0.229, 0.718, 0.772], [6.822, 8.329, 8.038]], "Ca": [[9.296, 6.944, 9.78], [1.532, 2.26, 8.676], [5.017, 9.077, 5.239], [2.759, 10.115, 2.468], [5.342, 2.472, 6.87], [2.422, 6.816, 2.275], [1.383, 3.797, 5.267], [9.775, 1.908, 3.117], [9.218, 10.183, 8.885], [6.487, 5.925, 6.45], [4.66, 4.208, 3.868], [3.733, 9.39, 9.438], [8.625, 8.457, 5.884], [2.571, 2.804, 1.42], [8.713, 3.4, 8.533]], "O": [[5.646, 3.678, 1.722], [3.116, 0.285, 5.01], [8.069, 1.113, 4.525], [6.523, 3.913, 5.325], [6.483, 1.103, 0.625], [1.332, 3.857, 10.351], [10.128, 5.702, 3.685], [6.357, 8.159, 6.789], [5.507, 1.374, 8.992], [7.396, 9.48, 0.17], [5.247, 8.532, 0.782], [6.899, 10.16, 2.418], [8.075, 2.492, 6.405], [2.664, 5.498, 4.279], [7.35, 4.148, 10.204], [9.563, 5.559, 8.131], [6.118, 6.885, 2.286], [7.852, 1.433, 9.186], [3.499, 2.69, 5.357], [7.959, 5.489, 1.621], [0.983, 5.805, 6.656], [7.143, 7.125, 0.152], [4.735, 6.189, 5.186], [3.421, 1.135, 10.25], [9.599, 0.037, 1.398], [0.503, 8.472, 9.308], [0.492, 7.956, 5.675], [0.246, 10.075, 4.707], [8.855, 3.975, 4.685], [7.08, 8.828, 4.329], [1.111, 1.1, 1.721], [8.849, 0.204, 6.664], [10.398, 8.322, 1.047], [1.428, 0.415, 6.679], [8.797, 8.71, 2.708], [3.48, 1.737, 3.169], [0.71, 3.668, 2.972], [0.234, 0.94, 9.971], [0.537, 5.477, 1.485], [3.732, 4.955, 1.676], [1.545, 8.478, 3.544], [3.618, 10.06, 7.243], [9.533, 4.129, 0.261], [8.172, 8.255, 8.268], [3.669, 2.644, 8.396], [0.332, 3.698, 7.408], [2.726, 7.22, 5.947], [8.439, 6.245, 5.31], [6.304, 4.405, 8.157], [4.255, 8.29, 2.919], [5.089, 4.893, 10.208], [0.28, 1.852, 5.136], [6.313, 2.124, 3.235], [5.909, 8.482, 9.081], [2.208, 8.664, 0.555], [7.996, 3.112, 1.808], [5.795, 0.859, 5.183]]}}, "run_times": ["melt and quench on the learned potential PET-MAD-S 1.6 (with VASP's single points, to correct its pressure), 6 runs (100 atoms): 5,615 to 8,321 s each on 4 vCPUs (AMD EPYC).", "r²SCAN+rVV10 relaxation in VASP, 6 runs (100 atoms): 204 to 2,622 s each on 16 vCPUs (AMD EPYC, Intel Xeon).", "r²SCAN response to a field in VASP, 4 runs (100 atoms): 659 to 1,983 s each on 16 vCPUs (AMD EPYC).", "r²SCAN+rVV10 force constants in VASP, 4 runs (100 atoms): 418 to 787 s each on 16 vCPUs (AMD EPYC, Intel Xeon).", "r²SCAN+rVV10 elastic constants in VASP, 6 runs (100 atoms): 694 to 1,130 s each on 16 vCPUs (AMD EPYC, Intel Xeon).", "HSE06 levels in VASP, 4 runs (100 atoms): 173 to 349 s each on 16 vCPUs (AMD EPYC, Intel Xeon).", "r²SCAN optical spectrum in VASP, 4 runs (100 atoms): 239 to 1,322 s each on 16 vCPUs (AMD EPYC, Intel Xeon)."]}